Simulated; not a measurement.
{"formula": "MnPt6Sn", "space_group": "P4/mmm", "property": "optical response and colour of a metal", "method": {"name": "r²SCAN", "program": "dft", "known_error": "In our tests on 21 metals, its reflectance near 633 nm missed the measured one by 4 percentage points in the median, but by 19 to 28 in copper, TiN and AuAl₂, and in an earlier test by 38 in VN."}, "notes": ["The spectrum is that of independent particles, without local fields or spin–orbit coupling. The free electrons' damping isn't calculated, but taken as 0.1 eV. The transitions between bands are smeared by 0.1 eV, and their lifetimes, which would smooth peaks and dips, are left out.", "A reflectance is a flat surface's at normal incidence, and the colour is that of its mirror reflection in daylight. They and ε are means over polarisations. The film is free-standing and has that mean ε, and the sunlight is AM1.5G. The sphere is far smaller than the wavelength, and a value for a range is a mean over photon energy. The dip is the lowest clear local minimum from 390 to 750 nm, and its place is only rough.", "These are the figures of the magnetic order that is given, and can change much with that order. The plasma energy and colour can be far off if the moments are false.", "The lowest plasmon is taken as the first energy at which ε₁ rises through zero with an ε₂ under 2, or under 5 if that zero is sharp. The strongest peak of energy loss can lie far higher. Over 8 eV ε₁ often grazes zero, so the plasmon can be many eV wide, and another zero could have counted. Its energy hasn't been tested against measurement.", "The remaining notes are on the crystal's structure and ground state.", "r²SCAN can give a metal moments that are too large, or that the real one lacks, and can choose the wrong order."], "values": {"unscreened_plasma_energy_of_free_electrons_eV": 4.53, "least_unscreened_plasma_energy_over_polarisations_eV": 4.43, "polarisation_of_plasmon_and_onset": "none, as they are those of the mean ε", "lowest_plasmon_eV": 23.41, "interband_onset_eV": null, "reflectance_percent": {"450 nm": 63, "550 nm": 60, "633 nm": 62, "650 nm": 62}, "permittivity_at_633_nm": {"ε1": -2.1, "ε2": 32}, "dip_in_reflectance": {"wavelength_nm": 520, "reflectance_percent": 59}, "interband_ε2": {"0.5 eV": 41, "0.75 eV": 33, "1 eV": 28, "1.25 eV": 31, "1.5 eV": 35, "2 eV": 31, "3 eV": 16, "5 eV": 6.5}, "plasmonic_quality_−ε1/ε2_at_633_nm": 0.07, "colour_CIELAB": {"L*": 82, "a*": 3, "b*": -2, "C*": 3}, "sunlight_absorbed_by_an_opaque_piece_percent": 39, "daylight_through_a_10_nm_film_percent": 15, "width_of_hyperbolic_range_eV": 0.0, "absorption_of_a_small_sphere_in_water_um2_per_um3": {"400 to 700 nm": 11, "700 to 1350 nm": 3.7}, "mean_interband_ε2_from_800_to_2500_nm": 32}, "structure": {"cell": {"a": 3.968, "c": 7.953}, "sites": [["Mn", "1a", 0, 0, 0], ["Pt", "1c", 0.5, 0.5, 0], ["Pt", "1d", 0.5, 0.5, 0.5], ["Pt", "4i", 0, 0.5, 0.242], ["Sn", "1b", 0, 0, 0.5]], "relaxed_in": "r²SCAN", "starting_structure": "a calculated one from the Alexandria database"}, "ground_state": {"method": "r²SCAN", "program": "dft", "energy_above_hull_meV_per_atom": 12, "magnetic_order": "ferromagnetic"}, "notes_on_the_results": {"notes": ["The free electrons' plasma energy is 4.53 eV (4.6 across c and 4.4 along c). The mean ε₁ first rises through zero at 0.93 eV, but with an ε₂ of 30 that is too damped to count as a plasmon. The lowest zero that is sharp, or has little loss, is the plasmon at 23.41 eV.", "Up to 8 eV, the mean ε₂ of the transitions between bands has a local peak of 41 at 1.7 eV. It is already over 1 at 0.3 eV, the lowest energy that is looked at, so no onset is given. A clear window, in which it stays under 1 just above the plasmon, is looked for only where the plasmon lies under 5 eV.", "At 633 nm, depending on the polarisation, it reflects 61% across c and 64% along c, a contrast of 3 points.", "The absorption of a small sphere of it in water has no strong, clear peak between 0.5 and 5 eV, but rises to 80 μm² per μm³ by 5 eV. The sphere's plasmon needs ε₁ near −3.5 and a small ε₂.", "From 6.62 eV to 6.91 eV, ε₁ is negative for one polarisation and positive for another, and that is the widest of several such stretches. But to count as hyperbolic it has to be larger in size than ε₂ in both, and no such range is 0.05 eV wide. Within that stretch it comes nearest at 6.73 eV, where ε is −0.16 + 6.3i across c and 0.16 + 6.2i along c."]}, "run_times": {"this_property": ["r²SCAN single point with independent-particle optics (8 atoms, 784 k-points, 196-point k-mesh for the optics, 148 bands, k·p interpolation between the k-points, spin-polarised): 2.6 min on 4 vCPUs (AMD EPYC)."]}}